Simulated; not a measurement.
{"formula": "Ba2GaBiAs", "space_group": "P2_1/m", "property": "optical response and colour of a metal", "method": {"name": "r²SCAN+rVV10", "program": "dft", "known_error": "In our tests on 21 metals, its reflectance near 633 nm missed the measured one by 4 percentage points in the median, but by 19 to 28 in copper, TiN and AuAl₂, and in an earlier test by 38 in VN."}, "notes": ["The spectrum is that of independent particles, without local fields or spin–orbit coupling. The free electrons' damping isn't calculated, but taken as 0.1 eV. The transitions between bands are smeared by 0.1 eV, and their lifetimes, which would smooth peaks and dips, are left out.", "A reflectance is a flat surface's at normal incidence, and the colour is that of its mirror reflection in daylight. They and ε are means over polarisations. The film is free-standing and has that mean ε, and the sunlight is AM1.5G. The sphere is far smaller than the wavelength, and a value for a range is a mean over photon energy. The dip is the lowest clear local minimum from 390 to 750 nm, and its place is only rough.", "The lowest plasmon is taken as the first energy at which ε₁ rises through zero with an ε₂ under 2, or under 5 if that zero is sharp. The strongest peak of energy loss can lie far higher. Over 8 eV ε₁ often grazes zero, so the plasmon can be many eV wide, and another zero could have counted. Its energy hasn't been tested against measurement."], "values": {"unscreened_plasma_energy_of_free_electrons_eV": 2.61, "least_unscreened_plasma_energy_over_polarisations_eV": 0.78, "polarisation_of_plasmon_and_onset": "in the direction in which the crystal conducts best", "lowest_plasmon_eV": 10.65, "interband_onset_eV": null, "reflectance_percent": {"450 nm": 37, "550 nm": 30, "633 nm": 31, "650 nm": 31}, "permittivity_at_633_nm": {"ε1": 7.3, "ε2": 7.0}, "dip_in_reflectance": {"wavelength_nm": 570, "reflectance_percent": 30}, "interband_ε2": {"0.5 eV": 3.7, "0.75 eV": 3.8, "1 eV": 7.4, "1.25 eV": 6.8, "1.5 eV": 7.0, "2 eV": 6.9, "3 eV": 9.3, "5 eV": 7.1}, "colour_CIELAB": {"L*": 63, "a*": 1, "b*": -6, "C*": 7}, "sunlight_absorbed_by_an_opaque_piece_percent": 64, "daylight_through_a_10_nm_film_percent": 47, "width_of_hyperbolic_range_eV": 0.49, "absorption_of_a_small_sphere_in_water_um2_per_um3": {"400 to 700 nm": 13, "700 to 1350 nm": 8.0}, "mean_interband_ε2_from_800_to_2500_nm": 5.9}, "structure": {"cell": {"a": 7.697, "b": 4.712, "c": 10.27, "beta": 106.98}, "sites": [["Ba", "2e", 0.2127, 0.25, 0.399], ["Ba", "2e", 0.2499, 0.25, 0.9799], ["Ga", "2e", 0.5182, 0.25, 0.7192], ["Bi", "2e", 0.6849, 0.25, 0.2963], ["As", "2e", 0.8345, 0.25, 0.831]], "relaxed_in": "r²SCAN+rVV10", "starting_structure": "a calculated one from the Alexandria database"}, "ground_state": {"method": "r²SCAN+rVV10", "program": "dft", "energy_above_hull_meV_per_atom": 68, "magnetic_order": "none"}, "notes_on_the_results": {"notes": ["The free electrons' plasma energy is 2.61 eV (4.2 along b, 1.3 at 42° from a and 0.8 at 25° from c). The plasmon is given for light polarised in the direction in which the crystal conducts best. That polarisation's ε₁ first rises through zero at 1.65 eV, but with an ε₂ of 5.7 that is too damped to count as a plasmon. The lowest zero that is sharp, or has little loss, is the plasmon at 10.65 eV.", "Up to 8 eV, the mean ε₂ of the transitions between bands has local peaks of 7.9 at 1.1 eV and 10 at 2.7 eV. For light polarised in the direction in which the crystal conducts best, the ε₂ of the transitions between bands is already over 1 at 0.3 eV, the lowest energy that is looked at, so no onset is given. A clear window, in which it stays under 1 just above the plasmon, is looked for only where the plasmon lies under 5 eV.", "At 633 nm, by axis, ε is 3.1 + 5.2i along b, 7.6 + 7.3i at 32° from c and 11 + 8.6i at 49° from a. Depending on the polarisation, the reflectance runs from 25 to 36%, a contrast of 11 points.", "The absorption of a small sphere of it in water has no strong, clear peak between 0.5 and 5 eV, but rises to 63 μm² per μm³ by 5 eV. The sphere's plasmon needs ε₁ near −3.5 and a small ε₂.", "From 0.43 eV to 0.92 eV the crystal is hyperbolic: ε₁ is negative for one polarisation and positive for another, and in both larger in size than ε₂. The loss matters least at 0.51 eV, where ε is −49 + 19i along b and 6.5 + 2.3i at 36° from c. Its lower end is set by the positive ε₁, and just beyond it ε is 4.3 + 4.7i at 31° from c. Its upper end is set by the negative ε₁, and just beyond it ε is −8.9 + 9.1i along b."]}, "run_times": {"this_property": ["r²SCAN+rVV10 single point with independent-particle optics (10 atoms, 180 k-points, 179 bands, k·p interpolation between the k-points): 84 s on 16 vCPUs (AMD EPYC)."]}}